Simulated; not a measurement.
{"formula": "Au8Zn3In2", "space_group": "Cmmm", "property": "orbital make-up of the electronic states", "method": {"name": "r²SCAN, with Löwdin's projections of the states", "program": "our DFT code", "known_error": "In our tests on 61 crystals, our DFT code and VASP agreed within 0.05 eV on a centre and 1 point on a share nine times in ten, but another choice of orbitals often changes a share by 10 to 60% of itself, and typically moves a centre by 0.1 eV, or by 0.3 for an early metal's d and 0.7 for a metal's p."}, "notes": ["Our DFT code projects the states on free atoms' orbitals, made orthogonal by Löwdin's method, and our own script averages over energy, so counts and shares are approximate.", "A shell's centre is the mean energy of the middle 80% of its filled states, over all its element's atoms, and its marks are the means around their 10% and 90% points. Its count includes its share of the bonds, so a formally empty shell has one too.", "In our tests against measurement (in arXiv:1505.05245 and arXiv:2007.11150), r²SCAN put the d states of Zn and Cd 1.6 to 3.2 eV too high.", "Energies are from the Fermi level, and states are counted down to −12 eV, or −17 for Zn 3d, In 5s and In 5p. A shell may have gaps between its marks, so its centre is a mean and needn't be a level. Weight in a distant band can pull a mark far out, and the centre too.", "Densities of states are of both spins, and are converged to about 5%, except beside narrow peaks and in dips. Those at the Fermi level are averaged over about 0.1 eV, so beside a steep edge they take in its tail.", "These states are calculated without spin–orbit coupling, which would split Au 5d and In 5p."], "caution": "Some of these results are doubtful; see the notes after them.", "structure": {"cell": {"a": 7.913, "b": 15.456, "c": 4.077}, "sites": [["Au", "4i", 0, 0.1214, 0], ["Au", "4i", 0, 0.3806, 0], ["Au", "8q", 0.2434, 0.1133, 0.5], ["Zn", "2c", 0.5, 0, 0.5], ["Zn", "4g", 0.2351, 0, 0], ["In", "4j", 0, 0.2516, 0.5]], "relaxed_in": "r²SCAN", "starting_structure": "a calculated one from the Alexandria database"}, "values": {"filled_shells": {"Au 5d": {"electrons_per_atom": 9.7, "centre_eV": -4.85, "lower_mark_eV": -6.6, "upper_mark_eV": -3.4}, "Zn 3d": {"electrons_per_atom": 10.0, "centre_eV": -7.86, "lower_mark_eV": -8.3, "upper_mark_eV": -6.7}, "In 5s": {"electrons_per_atom": 1.4, "centre_eV": -5.65, "lower_mark_eV": -8.6, "upper_mark_eV": -1.2}, "In 5p": {"electrons_per_atom": 2.3, "centre_eV": -3.6, "lower_mark_eV": -7.2, "upper_mark_eV": -0.5}}, "states_at_the_fermi_level_per_eV_per_atom": 0.34, "mean_states_per_eV_per_atom_in_ranges_from_the_fermi_level": {"−1.5 to 0 eV": 0.29, "−0.3 to 0 eV": 0.33, "0 to 0.3 eV": 0.34, "0 to 1.5 eV": 0.31}, "shares_at_the_fermi_level_percent": {"In 5p": 24, "Au 5d": 21, "In 5s": 6, "the rest": 50}, "states_at_the_fermi_level_per_eV_per_atom_of_its_element": {"Au 5d": 0.11, "Zn 3d": 0.006, "In 5s": 0.13, "In 5p": 0.53}}, "ground_state": {"method": "r²SCAN", "program": "our DFT code", "energy_above_hull_meV_per_atom": 60, "magnetic_order": "none"}, "notes_on_the_results": {"notes": ["Within 1.5 eV of the Fermi level the density of states, per eV and atom and averaged over about 0.1 eV, is highest (0.35) at +0.15 eV. Within 1.5 eV of the Fermi level it is lowest (0.23) at −1.10 eV.", "The rest of the states lies in shells that aren't named, such as most elements' outer s, or in no orbital, as between the atoms. At the Fermi level it is so large that the named shells are a poor description. Most metals' empty p shells aren't projected on, so their neighbours' counts and shares take in part of that weight."]}, "run_times": {"this_property": ["Our DFT code, r²SCAN single point with density of states (13 atoms, 225 k-points, 1,600-point k-mesh for the density of states): 39 s on 16 vCPUs (AMD EPYC)."]}}